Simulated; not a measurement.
{"formula": "LaSeF", "space_group": "P6_3/mmc", "property": "point defect", "of": {"defect": "Mg on La's site"}, "method": {"name": "HSE06 supercell at one k-point, with the atoms held where r²SCAN left them after a search in PBEsol, and corrected for its size", "program": "VASP 6.6.1, with our DFT code for the band gap and the permittivities, and pydefect 0.10.1 for the correction", "known_error": "Only two deep acceptors' levels were checked, which were 0.06 and 0.13 eV deeper than measured; it binds localised holes less deeply than our study in r²SCAN, by up to 2 eV in the widest gaps."}, "notes": ["Charges from +1 to −1 were calculated, in a supercell of 48 atoms whose images lie 11.0 Å apart. There, at one mean-value k-point, away from Γ, VASP relaxed nine defect structures with PBEsol, and then, with r²SCAN, the best at each charge that the defect held. A relaxation stops, often at its first step in the second functional, once it is predicted to gain under 4 meV more in the first or 8 meV in the second, and that gain is counted. One that runs out of steps may have up to 50 meV left. The size correction (after Kumagai and Oba) uses a static permittivity of 18 to 21 by axis.", "Only the nearest neighbours are listed, so longer bonds may be left out.", "The remaining notes are on the crystal's structure and ground state.", "The gap in r²SCAN is typically 20 to 30% too narrow, by our tests."], "caution": "Some of these results are doubtful; see the notes after them.", "structure": {"cell": {"a": 4.223, "c": 8.247}, "sites": [["La", "2c", "1/3", "2/3", 0.25], ["Se", "2a", 0, 0, 0], ["F", "2d", "1/3", "2/3", 0.75]], "relaxed_in": "r²SCAN", "starting_structure": "a calculated one from the Materials Project"}, "values": {"host_band_gap_eV": 2.63, "stable_charges": [0, -1], "further_charges_may_be_stable": true, "transition_levels": [{"charges": "0/-1", "above_valence_band_eV": null, "below_conduction_band_eV": null}]}, "ground_state": {"method": "r²SCAN", "program": "our DFT code", "energy_above_hull_meV_per_atom": 0, "magnetic_order": "none"}, "notes_on_the_results": {"notes": ["VASP then ran HSE06 on two of the defect's structures and on the perfect cell, with the atoms held. Those are the states that were stable in r²SCAN or might become so, and the hybrid hasn't tested any other charge. The valence-band top is the perfect cell's highest level, moved by r²SCAN's step from its k-point to the true top, and the gap of 2.6 eV is HSE06's by our DFT code.", "As the Fermi level rises through the gap, the defect's charge goes from 0 to −1. (0/−1) isn't settled: at a charge of 0, the study in r²SCAN, with self-interaction taken out, traps its hole, and the hybrid binds it less than that study does, and by under 0.6 eV if at all, on a structure from that study. It isn't known whether the defect can turn positive.", "Counting from the valence-band top, the study from r²SCAN's energies, in the same gap, has (0/−1) at 0.40 eV. That study's energy at a charge of 0 isn't plain r²SCAN's, whose self-interaction tends to spread a carrier. The trapped hole's energy is taken from its orbital, as calculated in the same structure without that carrier.", "At a charge of −1, it has 3 F at 2.14 to 2.24 Å and 3 Se at 2.87 to 2.91 Å, where La had 3 F at 2.44 Å and 6 Se at 3.19 Å (of which 3 Se are now 3.62 to 3.67 Å away), and lies 0.5 Å off the site.", "With self-interaction taken out, the study in r²SCAN traps a hole 0.40 eV from the valence-band top, at a charge of 0. Methods can differ by half an eV or more on such a carrier, even on one structure.", "Much of the conduction-band bottom lies on La, whose 4f levels r²SCAN misplaces, so the defect's levels are less sure than usual.", "These further numbers aren't settled. A state at a charge of 0 isn't counted, since a carrier is bound less than in r²SCAN with its self-interaction taken out. If it is counted, then by HSE06's own states, at 0 and −1, (0/−1) lies 0.11 eV above the valence-band top.", "No starting structure put a second hole into the first one's distortion, so a state with two may lie lower than any here, which would deepen its level or add one.", "HSE06 often makes so wide a gap too narrow, by a few tenths of an eV or, in the widest, by over 2 eV, so levels may lie further from one edge or both than is given, and one just inside the true gap may be missed.", "The remaining notes are on the crystal's structure and ground state.", "Only estimates put some other structures of this formula higher, so one may still be lower. They rest partly on a stored DFT result in our DFT code's r²SCAN+D4, shifted by a fit to the scale of our DFT code's r²SCAN, and partly on structures that a learned potential relaxed, and DFT didn't."]}, "run_times": {"this_property": ["Our DFT code, r²SCAN single point (6 atoms, 108 k-points): 6 s on 4 vCPUs (AMD EPYC).", "Our DFT code, HSE06 single point (6 atoms, 108 k-points): 20 s on 16 vCPUs (AMD EPYC).", "Our DFT code, r²SCAN single point with band energies (6 atoms, 196 k-points, bands at 4 k-points): 6 s on 4 vCPUs (AMD EPYC).", "Our DFT code, r²SCAN DFPT Γ-point phonons, permittivity and Born charges with their ground state (6 atoms, 196 k-points, further k-points of its own for the field's response): 24 s on 16 vCPUs (AMD EPYC).", "pydefect, finite-size charge corrections, 22 runs: 2 to 3 s each on 4 vCPUs, summing to 50 s.", "Its runs, timed or not, include those on the perfect crystal, and the semilocal search for the defect's structures."]}}